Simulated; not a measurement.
{"formula": "Sr3Ca4Sn3N2", "space_group": "Cmmm", "property": "electric field gradients and quadrupole couplings", "method": {"name": "r²SCAN", "program": "dft", "known_error": "In our tests on 74 crystals, 83 quadrupole couplings of various elements lay typically 10% from the measured ones, and within 25% four times in five, though small ones can be far off."}, "notes": ["The gradients are for atoms at rest. Vzz is the tensor's principal value of largest size. A coupling is the size of eQVzz/h, for the isotope's tabulated quadrupole moment Q (Stone, IAEA, INDC(NDS)-0833, 2021). A site's number counts its element's sites in the structure's order.", "Spin–orbit coupling is left out, which can move the gradients at and beside Sn. In our tests it moved some heavy elements' by next to nothing, and Bi's in Bi₂Se₃ by over half."], "caution": "The crystal's structure or ground state is in some doubt; see the notes after the results.", "structure": {"cell": {"a": 4.875, "b": 24.703, "c": 5.211}, "sites": [["Sr", "2a", 0, 0, 0], ["Sr", "4j", 0, 0.1003, 0.5], ["Ca", "4i", 0, 0.1999, 0], ["Ca", "4i", 0, 0.3984, 0], ["Sn", "2c", 0.5, 0, 0.5], ["Sn", "4j", 0, 0.289, 0.5], ["N", "4i", 0, 0.1091, 0]], "relaxed_in": "r²SCAN", "starting_structure": "a calculated one from the Open Quantum Materials Database"}, "values": {"sites": {"Sr1": {"Vzz_1e21_V_per_m2": -9.77, "asymmetry": 0.05, "isotope": "87Sr", "quadrupole_coupling_size_MHz": 72.1, "highest_NQR_line_MHz": 12.0}, "Sr2": {"Vzz_1e21_V_per_m2": -16.1, "asymmetry": 0.1, "isotope": "87Sr", "quadrupole_coupling_size_MHz": 119, "highest_NQR_line_MHz": 19.8}, "Ca1": {"Vzz_1e21_V_per_m2": -5.62, "asymmetry": 0.2, "isotope": "43Ca", "quadrupole_coupling_size_MHz": 5.54, "highest_NQR_line_MHz": 1.18}, "Ca2": {"Vzz_1e21_V_per_m2": -9.06, "asymmetry": 0.03, "isotope": "43Ca", "quadrupole_coupling_size_MHz": 8.93, "highest_NQR_line_MHz": 1.91}, "Sn1": {"Vzz_1e21_V_per_m2": -5.37, "asymmetry": 0.59}, "Sn2": {"Vzz_1e21_V_per_m2": -22.3, "asymmetry": 0.56}, "N": {"Vzz_1e21_V_per_m2": -0.78, "asymmetry": 0.31, "Vzz_axis": "along b (towards a neighbouring Ca)", "isotope": "14N", "quadrupole_coupling_size_MHz": 0.384, "highest_NQR_line_MHz": 0.318}}}, "ground_state": {"method": "r²SCAN", "program": "dft", "energy_above_hull_meV_per_atom": 11, "magnetic_order": "none"}, "notes_on_the_results": {"notes": ["By Löwdin's projections, N's p orbital along the axis of Vzz holds 1.44 electrons, and the two across it 1.43 each on average. These counts move charge from anions to cations, so they compare only between sites with like neighbours, and to about 0.03 electron. In our tests an imbalance of under 0.2 electron followed the gradient poorly.", "At Sr1, Sr2, Ca1, Ca2, Sn1 and Sn2, a coarser mesh of k-points may change the gradient by up to a quarter, or by 0.04 × 10²¹ V/m² where it is small.", "The remaining notes are on the crystal's structure and ground state.", "The ground state's bands, in r²SCAN, touch or overlap only slightly, and that functional can close a real gap."]}, "run_times": {"this_property": ["r²SCAN single point with electric field gradients, 2 runs (12 atoms): 10 s (320 k-points) and 15 s (640 k-points) on 16 vCPUs (AMD EPYC).", "r²SCAN single point (12 atoms, 320 k-points): 13 s on 16 vCPUs (AMD EPYC).", "Together these used 10 vCPU-minutes."]}}